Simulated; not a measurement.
{"formula": "Sc3Mo2Ge4", "space_group": "Pnma", "property": "plasma frequency and Fermi velocity", "method": {"name": "r²SCAN", "program": "The DFT code and BoltzTraP2 26.3.1", "known_error": "In our tests on 28 metals, its plasma frequencies missed the measured ones by 13% in the median and were mostly too high, most of all in the magnets Fe and FeSn, at 1.7 and 2.6 times the measured."}, "notes": ["BoltzTraP2 interpolated the bands from 7790 irreducible k-points. The sums over the Fermi surface are at 300 K, without spin–orbit coupling. The plasma frequency is Drude's, unscreened. All electrons are taken to have one mean free path λ, which isn't calculated. Correlations that make electrons heavier are left out."], "values": {"plasma_frequency_eV": 2.04, "rms_fermi_velocity_1e5_m_per_s": 2.09, "resistivity_times_mean_free_path_1e-16_ohm_m2": 27.2, "lowest_plasma_frequency_eV": 1.5, "highest_plasma_frequency_eV": 2.46, "resistivity_times_mean_free_path_along_best_axis_1e-16_ohm_m2": 19.6, "resistivity_times_mean_free_path_along_worst_axis_1e-16_ohm_m2": 46.0}, "structure": {"cell": {"a": 6.81, "b": 13.097, "c": 6.971}, "sites": [["Sc", "4c", 0.1698, 0.25, 0.0089], ["Sc", "8d", 0.0055, 0.0936, 0.6737], ["Mo", "8d", 0.1549, 0.6224, 0.8242], ["Ge", "4c", 0.0488, 0.25, 0.3777], ["Ge", "4c", 0.3043, 0.25, 0.6365], ["Ge", "8d", 0.1778, 0.0384, 0.0368]], "relaxed_in": "r²SCAN", "starting_structure": "a calculated one from the Materials Cloud three-dimensional crystals database, as copied in the data set Massive Atomic Diversity"}, "ground_state": {"method": "r²SCAN", "program": "dft", "energy_above_hull_meV_per_atom": 44, "magnetic_order": "none"}, "notes_on_the_results": {"notes": ["The plasma frequency is 2.46 eV along b, 2.04 along a and 1.50 along c, with a root mean square of 2.04. On their own k-mesh, these sums have 0.63 states per eV and atom at the Fermi level.", "The resistivity times λ is 19.6 × 10⁻¹⁶ Ω m² along b, 26.6 along a and 46.0 along c, with a harmonic mean of 27.2."]}, "run_times": {"this_property": ["r²SCAN single point with band energies, 29 runs (36 atoms, 72 k-points): from 33 s (bands at 36 k-points) to 4.2 min (bands at 649 k-points) on 16 vCPUs (AMD EPYC), summing to 94 min.", "BoltzTraP2, band interpolation and Boltzmann transport, 6 runs (36 atoms, 13 bands): from 2 s (36 irreducible k-points) to 59 s (2,842 irreducible k-points) on 4 vCPUs (AMD EPYC), summing to 86 s.", "BoltzTraP2, band interpolation and Boltzmann transport (36 atoms, 13 bands, 7,790 irreducible k-points): 3.7 min on 32 vCPUs (AMD EPYC).", "Together these used 27 vCPU-hours."]}}